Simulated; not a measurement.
{"formula": "La2NiPtO6", "space_group": "C2/m", "property": "dielectric response", "method": {"name": "r²SCAN+U (U = 2.4 eV on Ni) finite displacements for the vibrations and the Born charges, by forces and Berry phases, and HSE06 perturbation theory for the electronic permittivity, at 0 K, in its magnetic order", "program": "dft", "known_error": "In our tests of this method on magnetic insulators in which HSE06 gave a value, most of them with a U, the electronic permittivity was typically 5% from the measured one (12 crystals, whose mean errors reached 10%), and the static one typically 7% (15, many measured at room temperature, whose mean errors reached 21%)."}, "notes": ["Perturbation theory here doesn't take r²SCAN with spin, so the electronic permittivity is HSE06's, on the same structure.", "The indices and the reflectance, at normal incidence, hold well below the gap and above the vibrations, and the polarisability is by Clausius and Mossotti's relation. A single permittivity is a mean over directions, and the single index and the reflectance follow from the mean electronic permittivity. The principal indices are listed lowest first, and the birefringence is their spread.", "Tensors have x along a and y in the plane of a and b, and a Born tensor is that of the atom at its site's listed position, with a row for each direction of the field. An element's sites are numbered in the structure's order.", "The listed frequencies are harmonic, at Γ and transverse, with each degenerate set given once. Stability away from Γ wasn't calculated.", "The values leave out spin–orbit coupling.", "The remaining notes are on the crystal's structure and ground state.", "In our tests on oxides of divalent Mn or Ni, the gap in r²SCAN with a U was mostly too narrow, by up to 1.8 eV.", "r²SCAN+U can choose the wrong magnetic order, or give one to a crystal that really has none."], "values": {"static_permittivity": 19.6, "electronic_permittivity": 5.38, "ionic_permittivity": 14.3, "refractive_index": 2.32, "principal_refractive_indices": [2.297, 2.298, 2.361], "birefringence": 0.064, "reflectance_below_the_gap": 0.158, "electronic_polarisability_Å3_per_formula_unit": 17.6, "static_permittivity_tensor": [[15.9, 0, -0.5], [0, 26.2, 0], [-0.5, 0, 16.8]], "electronic_permittivity_tensor": [[5.31, 0, -0.09], [0, 5.28, 0], [-0.09, 0, 5.55]], "born_charges_e": [{"site": "La", "mean": 4.34, "tensor": [[4.22, 0, -0.61], [0, 4.29, 0], [-0.13, 0, 4.52]]}, {"site": "Ni", "mean": 2.52, "tensor": [[2.57, 0, 0.3], [0, 2.53, 0], [-0.52, 0, 2.45]]}, {"site": "Pt", "mean": 2.6, "tensor": [[2.48, 0, -0.22], [0, 2.4, 0], [0.25, 0, 2.91]]}, {"site": "O1", "mean": -2.31, "tensor": [[-3.12, 0, -0.06], [0, -1.69, 0], [-0.28, 0, -2.14]]}, {"site": "O2", "mean": -2.29, "tensor": [[-1.82, -0.1, 0.32], [-0.03, -2.53, 0.57], [0.27, 0.49, -2.53]]}], "infrared_active_frequencies_cm-1": [109, 140, 153, 220, 228, 240, 248, 279, 344, 359, 379, 445, 547, 576, 599], "permittivity_that_each_adds": [5.05, 1.82, 1.86, 0.19, 0.37, 0.14, 0.35, 1.06, 0.09, 0.96, 0.79, 0.29, 0.48, 0.46, 0.35], "other_optical_frequencies_cm-1": [102, 112, 137, 161, 188, 321, 332, 338, 404, 593, 611, 661], "highest_polar_longitudinal_frequency_cm-1": 688}, "structure": {"cell": {"a": 9.738, "b": 5.524, "c": 5.674, "beta": 125.54}, "sites": [["La", "4i", 0.2502, 0, 0.7606], ["Ni", "2a", 0, 0, 0], ["Pt", "2d", 0, 0.5, 0.5], ["O", "4i", 0.2525, 0, 0.3444], ["O", "8j", 0.0545, 0.2513, 0.803]], "relaxed_in": "r²SCAN+U (U = 2.4 eV on Ni)", "starting_structure": "a calculated one from the Open Quantum Materials Database"}, "ground_state": {"method": "r²SCAN+U", "program": "dft", "energy_above_hull_meV_per_atom": 12, "magnetic_order": "antiferromagnetic"}, "notes_on_the_results": {"notes": ["Of the 14.3 that the ions add to the mean permittivity, 5.05 comes from the vibration at 109 cm⁻¹ (kinetic energy 50% La, 26% Pt and 22% O), 1.86 from that at 153 cm⁻¹ (53% La and 35% Pt) and 1.82 from that at 140 cm⁻¹ (53% La and 33% Pt). The polar vibrations' mean frequency, weighted by what each adds and taken over inverse squares, is 148 cm⁻¹.", "The lowest optical vibration's kinetic energy is 64% La and 36% O, and the highest one's 100% O.", "The structure's symmetry forbids piezoelectricity.", "For comparison, the crystal was relaxed again and calculated wholly in PBEsol, with a U of 6.2 eV on Ni. Its volume there is 1.5% smaller. Its gap on the k-mesh is then 1.84 eV. That gives a mean electronic permittivity of 6.43 and a static one of 21.3, with the lowest vibration at 96 cm⁻¹. That relaxation, and any run in PBEsol with phonons or Berry phases, count in this record's times, but not in its values.", "The remaining notes are on the crystal's structure and ground state.", "The crystal lies 12 meV per atom above another structure of this formula, one built by analogy with a form of Pr₂NiPtO₆, in space group P2_1/c."]}, "run_times": {"this_property": ["r²SCAN+U finite-difference Γ-point phonons with their ground state (20 atoms, 64 k-points, spin-polarised): 9.8 min on 16 vCPUs (Intel Xeon).", "r²SCAN+U single point with Berry-phase polarisation, 19 runs (20 atoms, 108 k-points, spin-polarised): 28 to 95 s each on 16 vCPUs (Intel Xeon), summing to 19 min.", "HSE06 single point (20 atoms, 24 k-points, spin-polarised): 88 s on 16 vCPUs (Intel Xeon).", "HSE06 DFPT permittivity and Born charges with their ground state (20 atoms, 24 k-points, further k-points of its own for the field's response, spin-polarised): 9.8 min on 32 vCPUs (Intel Xeon).", "PBEsol+U single point (20 atoms, 32 k-points, spin-polarised): 27 s on 4 vCPUs (Intel Xeon).", "PBEsol+U single point (20 atoms, 192 k-points, spin-polarised): 17 s on 16 vCPUs (Intel Xeon).", "PBEsol+U relaxation (20 atoms, 32 k-points, spin-polarised, 5 steps): 12 s on 16 vCPUs (Intel Xeon).", "PBEsol+U single point with band energies, 3 runs (20 atoms, 192 k-points, spin-polarised): from 24 s (bands at 98 k-points) to 57 s (bands at 15 k-points) on 16 vCPUs (Intel Xeon), summing to 2.0 min.", "PBEsol+U DFPT Γ-point phonons, permittivity and Born charges with their ground state (20 atoms, 64 k-points, further k-points of its own for the field's response, spin-polarised): 3.3 min on 16 vCPUs (Intel Xeon).", "Together these used 15 vCPU-hours."]}}